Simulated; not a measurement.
{"formula": "Th2NpN5", "space_group": "C2/c", "property": "effective masses", "method": {"name": "r²SCAN without spin–orbit coupling or phonons, as the bare bands' conductivity masses, averaged over each edge's carriers at 300 K", "program": "The DFT code and BoltzTraP2 26.3.1"}, "notes": ["A carrier's mass is the harmonic mean over directions.", "The distance to the next band is the least at one k-point, among the states within 0.1 eV of the edge.", "A density-of-states mass gives the effective density of states at 300 K, and can lie under the conductivity mass where a band isn't parabolic.", "In reality an actinide's 5f bands are much changed by spin–orbit coupling and by correlation, which are left out, so the figures for any edge that is made of them are only a rough guide.", "Coordinates of k are in the reciprocal axes of the conventional cell.", "The remaining notes are on the crystal's structure and ground state.", "The ground state's two gaps alone don't show whether spin–orbit coupling has inverted the bands.", "With spin–orbit coupling a gap in r²SCAN is usually too narrow, unless the bands are inverted, so it needn't be nearer the real one than the gap without."], "caution": "Some of these results are doubtful; see the notes after them.", "values": {"electron_mass_mₑ": 15, "electron_masses_by_direction_mₑ": {"at 8° from c": 9.4, "at 8° from the normal to the bc plane": 16, "along b": 38}, "electron_density_of_states_mass_mₑ": 13, "effective_density_of_conduction_states_at_300_K_per_cm3": 1.2e+21, "conduction_bottom_at": "near k = (1, 0.28, 0)", "distance_to_the_next_conduction_band_eV": 0.0, "hole_mass_mₑ": 1.5, "hole_masses_by_direction_mₑ": {"along b": 0.81, "at 7° from a": 1.6, "at 7° from the normal to the ab plane": 6.8}, "hole_density_of_states_mass_mₑ": 2.3, "effective_density_of_valence_states_at_300_K_per_cm3": 8.5e+19, "valence_top_at": "zone-boundary point k = (1, 0, 0)", "distance_to_the_next_valence_band_eV": 0.02}, "structure": {"cell": {"a": 11.782, "b": 5.646, "c": 7.923, "beta": 110.58}, "sites": [["Th", "8f", 0.1686, 0.4662, 0.3292], ["Np", "4a", 0, 0, 0], ["N", "4e", 0, 0.1714, 0.25], ["N", "8f", 0.1294, 0.2272, 0.0273], ["N", "8f", 0.156, 0.2511, 0.6009]], "relaxed_in": "r²SCAN", "starting_structure": "a calculated one from the Alexandria database"}, "ground_state": {"method": "r²SCAN", "program": "dft", "energy_above_hull_meV_per_atom": 65, "magnetic_order": "none"}, "notes_on_the_results": {"notes": ["The conduction band comes within 0.02 eV of its bottom at the zone-boundary point k = (1, 0, 0) too.", "The gap of these bands, 0.76 eV, is well under HSE06's with spin–orbit coupling, 1.55, so their edges may be other states than the real ones, or have other shapes.", "The remaining notes are on the crystal's structure and ground state.", "At its size, the gap in r²SCAN is typically 20 to 40% too narrow, by our tests, and can be under half the real one."], "on_the_method": {"known_error": "We have no test on bands as narrow as its electrons', whose masses depend strongly on the functional, and whose real carriers often hop as small polarons."}}, "run_times": {"this_property": ["r²SCAN single point with band energies, 5 runs (16 atoms, 100 k-points): from 14 s (bands at 72 k-points) to 63 s (bands at 320 k-points) on 16 vCPUs (Intel Xeon), summing to 3.2 min.", "BoltzTraP2, band interpolation and Boltzmann transport (16 atoms, 7 bands, 585 irreducible k-points): 8 s on 4 vCPUs (Intel Xeon).", "Together these used 53 vCPU-minutes."]}}